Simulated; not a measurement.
{"formula": "Ni(NO3)3", "space_group": "Ima2", "property": "magnetic ground state among collinear orders", "method": {"name": "r²SCAN+U (U = 2.4 eV on Ni)", "program": "dft", "known_error": "On oxides and halides with a U in our tests, it told rightly whether a magnet has a net moment or is an antiferromagnet in 158 of 184, missed measured ordered moments by 0.3 μB on average, and gave an order to 10 of 11 that really have none."}, "notes": ["The moments are spins alone, and a site's is that within a sphere whose radius is about 0.4 of its atom's shortest bond.", "A label such as O2 counts that element's sites, in the structure's order.", "The polarisation is averaged over about 0.1 eV."], "caution": "Some of these results are doubtful; see the notes after them.", "values": {"magnetic_order": "ferromagnetic", "kind_of_order_is_decided_in_this_method": true, "net_moment_μB_per_formula_unit": 1.0, "magnetisation_T": 0.057, "site_moments_μB": {"Ni": 1.5, "O2": -0.04, "O3": -0.05, "O5": -0.04, "O1": -0.04}, "spin_polarisation_at_fermi_level_percent": 100, "whole_band_gap_of_the_insulating_spin_eV": 3.58, "list_of_orders": [{"order": "parallel spins", "energy_meV_per_magnetic_atom": 0}, {"order": "spins opposed in half of the Ni–Ni pairs at 5.87 Å and none at 5.92 Å", "energy_meV_per_magnetic_atom": 29}, {"order": "spins opposed in all of the Ni–Ni pairs at 5.87 Å and none at 5.92 Å", "energy_meV_per_magnetic_atom": 58}, {"order": "spins opposed in none of the Ni–Ni pairs at 5.87 Å and half at 5.92 Å", "energy_meV_per_magnetic_atom": 60}]}, "structure": {"cell": {"a": 11.747, "b": 8.186, "c": 8.562}, "sites": [["Ni", "4a", 0, 0, 0], ["N", "4b", 0.25, 0.0018, 0.0025], ["N", "8c", 0.0023, 0.7234, 0.2304], ["O", "4b", 0.25, 0.6445, 0.5151], ["O", "8c", 0.0449, 0.6445, 0.6807], ["O", "8c", 0.0471, 0.6792, 0.3593], ["O", "8c", 0.0711, 0.1472, 0.6645], ["O", "8c", 0.1598, 0.0878, 0.9957]], "relaxed_in": "r²SCAN+U (U = 2.4 eV on Ni)", "starting_structure": "a calculated one from the Alexandria database"}, "ground_state": {"method": "r²SCAN+U", "program": "dft", "energy_above_hull_meV_per_atom": 51}, "notes_on_the_results": {"notes": ["By their coarse meshes of k-points, the list's energies can be several meV off.", "The crystal's relaxation began in space group Cc with 26 atoms in the primitive cell, and ended within 0.03 Å of the higher symmetry of space group Ima2.", "This is the lowest state found from 14 collinear starts. The list's distances and energies, per Ni, are from rougher runs with fewer k-points, on the structure relaxed from parallel spins. With the two compared states relaxed and with the full k-points, the best other state of short period lies 50 meV per Ni higher. An order that turns over less often, as with two layers up and two down, lies closer to parallel spins, at +29 meV per Ni in the rougher runs, but isn't counted as the best other state. The list leaves out further states, from +81 up.", "The electrons with a U may settle in several states, and this is the lowest that a search found in this cell.", "It is a half-metal, with its gap in the minority spin.", "The crystal comes out as a metal with its U, which suits insulators: a U favours moments, and an order of charges or orbitals that would open a gap can be missed."]}}